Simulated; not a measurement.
{"film": "amorphous InGaZnO₄ of low density (5.53 g/cm³)", "defect": "an oxygen vacancy", "method": "Plane-wave PAW DFT in VASP 6.6.1, with the potentials In_d, Ga_d_GW, Zn, O and H, at 450 eV, in a periodic amorphous cell of about 72 metal atoms, made self-consistent at the one k-point (¼, ¼, ¼). Each run begins with a rough one in PBEsol, which in a charged cell gives a BRMIX warning, as it starts from neutral atoms. Every run is a single point at a structure that r²SCAN relaxed in our DFT code, in a cell that a learned potential had quenched. A defect's structure is a minimum from a search about one site. It needn't be the lowest there, nor its charge the stable one. The cell has one defect for about 100 O, and a uniform background cancels any charge. Its O are matched to the perfect film's by the least movement, which also names any vacant site, and a distance from the defect is from the nearest of that site and its H. r²SCAN and LAK are meta-GGAs, and HSE06 is a screened hybrid. A shift is a core electron's binding energy, as XPS sees it, less its element's mean in the perfect cell. An initial-state shift has no hole, and is that of the depth of r²SCAN's 1s level, for the metals too. A shift with the hole comes from the cost in total energy of taking an electron from one atom's O 1s, In 3d, Ga 2p or Zn 2p shell and out of the cell, while the valence electrons relax, without spin, and the atoms and the other core electrons are held. That cost less the 1s level's depth is set against its mean over eight O, or two atoms of that metal, drawn at random from the perfect cell, and the difference is added to the initial-state shift. A defect's cell is aligned with the perfect one on the levels of the half of the atoms that lie furthest from the defect. The atoms described are any hydroxyl's O, the nearest metal to any H on metal and, where electrons are trapped, the nearby metal or pair of metals whose spheres gain most s electrons in r²SCAN. Beside an H, those must also match the metals that hold the electrons in our DFT code. If that leaves no O or no metal, the most changed one is added, which is that within 4 Å whose 1s level the defect moves most, up or down. In, Ga and Zn count as bonded to O within 2.65, 2.35 and 2.5 Å, and to H within 2.45, 2.2 and 2.25, and H to O within 1.3.", "film's_making": "The film is modelled by 8 cubic, periodic and stoichiometric cells of 168 atoms, with no surface and no hydrogen of their own. A learned potential cooled each from a melt, at 10 K/ps from 1,900 to 700 K, in a swollen box that it then released, which left it less dense, with wider voids. r²SCAN relaxed the cells to zero pressure, though a cube keeps a shear stress of about 1 GPa, and aged them: it put a vacancy (neutral, and +2) or a proton at each O, or a hydride beside each metal atom, relaxed, undid that and relaxed again, and kept any form that was over 0.04 eV lower with no O–O or metal–metal bond. A wider search can still find lower ones. A sputtered or ALD film isn't made so, and its structure may differ.", "known_errors": "An initial-state shift can have the wrong sign beside a defect: in our first 450 or so defects, r²SCAN's hole added 0.4 to 1.0 eV at a hydroxyl, and took 0.3 to 1.0 eV from a metal with trapped electrons, 0.2 ± 0.1 from a hydride's metal and 0.1 ± 0.2 from an O beside a vacancy. Beside a charged defect that was alone, with no free carriers, the shifts would be roughly 0.2 eV higher for each positive charge and lower for each negative one, which can be 100% of them, and that isn't added. The few drawn atoms leave the zero of the shifts with a hole unsure by about 0.04 eV, or 8% of a shift of 0.5 eV. In five defects' cells, a cutoff of 600 eV or four k-points moved r²SCAN's shifts by at most 0.01 eV, or 2% of their mean size. Between gases, such shifts were within about 5% of those of PySCF with all electrons, though each metal had only two or three gases. No larger cell was tried, and no second code has repeated a film.", "lab_check": "Against hydroxyls' measured O 1s shifts in eight crystalline hydroxides and oxyhydroxides, r²SCAN's were 14% (0.16 eV) off on average, mostly too small, which passes our bar of 25%. LAK's and HSE06's were 12% off. In amorphous InGaZnO₄, ZnGa₂O₄ and ZnAl₂O₄, seven separations of O 1s from a metal's line, less the same in that metal's own oxide, were 92% (0.23 eV) off in r²SCAN, which misses that bar, though the sources themselves scatter by 0.1 to 0.3 eV. The shifts of metal–metal bonds in GaSe and InSe had the right sign and were 33% too small, but are too few for a test. No shift at a vacancy or a hydride was checked.", "series": "XPS shifts: oxygen vacancies in amorphous InGaZnO₄ of low density (5.53 g/cm³)", "cell": {"name": "cell 5, site 152", "atoms_with_no_defect": "In24 Ga24 Zn24 O96", "side_Å": 13.09, "film's_density_g/cm³": 5.53}, "charge": "0", "metals_about_the_vacant_site_in_the_perfect_film": "In2Zn2", "atoms_within_4_Å_of_the_defect_or_described_below,_by_their_numbers_in_this_cell,_xyz_in_Å": "the vacant site: 0.00 0.00 0.00; In 7: -0.67 -0.16 1.40; In 1: 1.88 -0.19 -0.38; Zn 60: -0.56 -2.31 -0.40; O 107: -0.99 -1.22 -1.98; O 140: 1.70 1.79 0.54; O 119: 1.53 -2.51 -0.24; O 142: -2.61 0.89 1.26; O 106: -1.77 -2.16 1.27; Zn 54: 0.61 3.04 -0.36; O 81: 2.78 -0.50 1.53; O 154: -0.20 0.97 3.07; O 76: 0.61 2.31 -2.19; O 84: 0.51 -1.62 2.77; Ga 26: -2.75 2.25 0.08; Zn 56: -2.61 -0.32 -2.45; O 115: -2.86 1.46 -1.65; O 164: -1.31 3.39 -0.26; In 5: 1.69 1.73 2.74; In 9: 2.15 -2.52 1.92; O 126: 3.58 -0.12 -1.69; In 6: -1.35 2.55 -2.73", "about_this_form": ["In r²SCAN this form's highest filled level lies 0.3 to 0.7 eV under the conduction edge. "], "atoms": [{"line": "O 1s of atom 107", "is": "the most changed O within 4 Å", "neighbours_(and_how_many_O_each_metal_has)": "Ga at 1.83 Å (4 O), Zn at 1.91 Å (4 O), Zn at 1.97 Å (4 O)", "from_the_defect_Å": 2.53, "in_the_perfect_film": "Ga at 1.80 Å (4 O), Zn at 1.88 Å (4 O), Zn at 1.95 Å (5 O)", "moved_from_there_Å": 0.2, "initial-state_shift_in_r²SCAN_eV": 0.1, "of_which_the_change_from_the_perfect_film_eV": 0.45, "shift_with_the_hole_eV": {"r²SCAN": 0.0, "LAK": -0.03, "HSE06": -0.02}}, {"line": "In 3d of atom 7", "is": "a metal with a share of the trapped electrons", "neighbours": "O at 2.07, 2.21, 2.29 and 2.32 Å; nearest metal Zn at 2.80 Å", "from_the_defect_Å": 1.55, "in_the_perfect_film": "O at 2.03, 2.09, 2.15, 2.15 and 2.27 Å; nearest metal Zn at 2.99 Å", "moved_from_there_Å": 0.54, "s_electrons_gained_in_r²SCAN": 0.13, "initial-state_shift_in_r²SCAN_eV": 0.28, "of_which_the_change_from_the_perfect_film_eV": 0.27, "shift_with_the_hole_eV": {"r²SCAN": -0.52, "LAK": -0.51, "HSE06": -0.57}}, {"line": "In 3d of atom 1", "is": "a metal with a share of the trapped electrons", "neighbours": "O at 2.13, 2.15, 2.19 and 2.35 Å; nearest metal In at 3.10 Å", "from_the_defect_Å": 1.92, "in_the_perfect_film": "O at 2.10, 2.11, 2.15, 2.21 and 2.24 Å; nearest metal Zn at 2.93 Å", "moved_from_there_Å": 0.27, "s_electrons_gained_in_r²SCAN": 0.07, "initial-state_shift_in_r²SCAN_eV": 0.56, "of_which_the_change_from_the_perfect_film_eV": 0.21, "shift_with_the_hole_eV": {"r²SCAN": -0.2, "LAK": -0.19, "HSE06": -0.22}}], "other_atoms_within_4_Å": {"columns": "the atom (and its neighbours), its distance from the defect in Å, its initial-state shift in r²SCAN, and the change in that from the perfect film, in eV", "rows": ["Zn 60 (4 O, was 5 O) 2.41 0.18 0.45", "O 140 (In2Zn2) 2.53 -0.01 0.09", "O 119 (In2GaZn) 2.94 0.43 -0.02", "O 142 (InGa2) 3.03 0.34 -0.18", "O 106 (In2GaZn) 3.07 0.27 -0.13", "Zn 54 (4 O) 3.12 0.59 0.36", "O 81 (In3, was In4) 3.21 -0.59 -0.14", "O 154 (In3) 3.23 -0.81 -0.19", "O 76 (InGaZn) 3.24 0.29 0.17", "O 84 (In4) 3.25 -0.52 -0.09", "Ga 26 (4 O) 3.55 0.52 -0.01", "Zn 56 (4 O) 3.59 0.57 0.21", "O 115 (In2GaZn) 3.61 0.83 -0.03", "O 164 (InGaZn2, was GaZn2) 3.64 0.86 0.01", "In 5 (5 O, was 6 O) 3.65 -0.33 0.07", "In 9 (6 O) 3.83 -0.37 -0.13", "O 126 (In2Ga) 3.96 0.13 -0.12", "In 6 (6 O, was 5 O) 3.97 0.83 0.05"]}, "initial-state_shifts_in_r²SCAN_of_the_cell's_95_O": {"mean_change_from_the_perfect_film_of_the_12_within_4_Å_eV": -0.01, "greatest_eV": {"here": 0.95, "at_the_same_sites_in_the_perfect_film": 0.98}, "number_over_+0.8_eV": {"here": 5, "at_the_same_sites_in_the_perfect_film": 4}}, "mean_seconds_for_one_hole_on_16_vCPUs,_with_the_last_two_starting_from_r²SCAN's_orbitals": {"the start in PBEsol": 250, "r²SCAN": 455, "LAK": 616, "HSE06": 2629}, "run_times": ["r²SCAN ground state, with core levels and field gradients, in VASP, 2 runs (167 to 168 atoms): 653 to 808 s each on 16 vCPUs (AMD EPYC, Intel Xeon).", "single points with a core hole in r²SCAN, then LAK, then HSE06, in VASP, 3 runs (167 atoms): 3,696 to 4,288 s each on 16 vCPUs (AMD EPYC).", "LAK ground state, with core levels and field gradients, in VASP (167 atoms): 750 s on 16 vCPUs (Intel Xeon).", "HSE06 ground state, with core levels and field gradients, in VASP (167 atoms): 5,618 s on 16 vCPUs (Intel Xeon)."]}